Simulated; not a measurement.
{"formula": "Hf6ZrTi", "space_group": "Amm2", "property": "Bader charges", "method": {"name": "r²SCAN, with Bader's analysis of the density", "program": "our DFT code", "known_error": "In our tests on over 100 crystals, our DFT code's and VASP's mean charges of an element differed by 0.01 e in the median, and by about 0.3 e at most, in perchlorates, where our DFT code's match a calculation with all the electrons."}, "notes": ["Sites are numbered by element in the order of the structure's list, and are given only where an element's atoms differ by 0.05 e or more.", "A Bader charge is not an oxidation state: in a salt it's usually smaller, and in an alloy it also counts how the atoms share the space.", "Our own script averages the atoms' charges, and gives any maximum of the density on a bond between two like atoms of a non-metal or metalloid to those atoms.", "Electrons between the atoms, as in an electride, count as an atom's unless the density has a maximum there.", "The values leave out spin–orbit coupling."], "values": {"mean_charges_e": {"Hf": -0.17, "Zr": 0.45, "Ti": 0.55}, "charges_of_unlike_sites_e": {"Hf1": -0.33, "Hf2": -0.03, "Hf3": -0.09, "Hf4": -0.23}, "mean_basin_volumes_Å3": {"Hf": 23.3, "Zr": 19.9, "Ti": 15.8}}, "structure": {"cell": {"a": 5.013, "b": 6.347, "c": 11.012}, "sites": [["Hf", "2a", 0, 0, 0], ["Hf", "2b", 0.5, 0, 0.1654], ["Hf", "4d", 0, 0.2465, 0.7489], ["Hf", "4e", 0.5, 0.2481, 0.9164], ["Zr", "2a", 0, 0, 0.503], ["Ti", "2b", 0.5, 0, 0.6679]], "relaxed_in": "r²SCAN", "starting_structure": "a calculated one from the Alexandria database"}, "ground_state": {"method": "r²SCAN", "program": "our DFT code", "energy_above_hull_meV_per_atom": 33, "magnetic_order": "none"}, "run_times": {"this_property": ["Our DFT code, r²SCAN single point with Bader charges (8 atoms, 504 k-points): 65 s on 4 vCPUs (Intel Xeon)."]}}